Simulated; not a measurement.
{"formula": "Na3ScPu2S6", "space_group": "C2/m", "property": "orbital make-up of the electronic states", "method": {"name": "r²SCAN, with Löwdin's projections of the states", "program": "our DFT code", "known_error": "In our tests on 61 crystals, our DFT code and VASP agreed within 0.05 eV on a centre and 1 point on a share nine times in ten, but another choice of orbitals often changes a share by 10 to 60% of itself, and typically moves a centre by 0.1 eV, or by 0.3 for an early metal's d and 0.7 for a metal's p."}, "notes": ["Our DFT code projects the states on free atoms' orbitals, made orthogonal by Löwdin's method, and our own script averages over energy, so counts and shares are approximate.", "A shell's centre is the mean energy of the middle 80% of its filled states, over all its element's atoms, and its marks are the means around their 10% and 90% points. Its count includes its share of the bonds, so a formally empty shell has one too.", "In reality the 5f states of Pu are much changed by spin–orbit coupling and by correlation, which are left out, so their figures are only a rough guide.", "The shares of the highest filled and the lowest empty state are means over any states that are degenerate with them. Those within 0.3 eV can differ, since a flatter band nearby can outweigh that state.", "The rest of the states lies in shells that aren't named, such as most elements' outer s, or in no orbital, as between the atoms. Most metals' empty p shells aren't projected on, so their neighbours' counts and shares take in part of that weight.", "The d shells of Sc and Pu are wide enough to take in part of the neighbours' states, so their weight in the filled states can be too high.", "The remaining notes are on the crystal's structure and ground state.", "A partly filled 5f shell has several states in r²SCAN, and a calculation can end in one that is up to 0.1 eV per atom above the lowest, with another gap and another ranking of the magnetic orders.", "r²SCAN puts the filled 5f levels of plutonium too high and the empty ones too low, so the real gap may be much wider than r²SCAN's.", "With spin–orbit coupling a gap in r²SCAN is usually too narrow, so it needn't be nearer the real one than the gap without.", "r²SCAN can choose the wrong magnetic order, or give one to a crystal that really has none."], "caution": "The crystal's structure or ground state is in some doubt; see the notes after the results.", "structure": {"cell": {"a": 6.904, "b": 11.96, "c": 6.972, "beta": 109.33}, "sites": [["Na", "2a", 0, 0, 0], ["Na", "4g", 0, 0.3335, 0], ["Sc", "2d", 0, 0.5, 0.5], ["Pu", "4h", 0, 0.1667, 0.5], ["S", "4i", 0.2594, 0, 0.7241], ["S", "8j", 0.2339, 0.342, 0.7266]], "relaxed_in": "r²SCAN", "starting_structure": "a calculated one from the Alexandria database"}, "values": {"filled_shells": {"Sc 3d": {"electrons_per_atom": 1.5, "centre_eV": null, "lower_mark_eV": null, "upper_mark_eV": -2.0}, "Pu 6d": {"electrons_per_atom": 2.0, "centre_eV": null, "lower_mark_eV": null, "upper_mark_eV": -2.4}, "Pu 5f": {"electrons_per_atom": 5.3, "centre_eV": -0.61, "lower_mark_eV": -2.2, "upper_mark_eV": 0.0}, "S 3p": {"electrons_per_atom": 4.8, "centre_eV": -2.91, "lower_mark_eV": -4.1, "upper_mark_eV": -1.9}}, "shares_within_0.3_eV_of_the_valence_band_top_percent": {"Pu 5f": 92, "S 3p": 5, "Pu 6d": 1, "Sc 3d": 1, "the rest": 1}, "shares_within_0.3_eV_of_the_conduction_band_bottom_percent": {"Pu 5f": 85, "S 3p": 6, "Sc 3d": 4, "Pu 6d": 3, "the rest": 2}, "shares_of_the_highest_filled_state_percent": {"Pu 5f": 96, "S 3p": 3}, "shares_of_the_lowest_empty_state_percent": {"Pu 5f": 88, "Sc 3d": 4, "S 3p": 3, "Pu 6d": 2, "the rest": 2}}, "ground_state": {"method": "r²SCAN", "program": "our DFT code", "energy_above_hull_meV_per_atom": 12, "magnetic_order": "antiferromagnetic"}, "notes_on_the_results": {"notes": ["Part of Sc 3d lies far down, among the s bands, which pull its lower mark down to −8.8 eV, and can pull its centre too, which comes out at −3.27 eV, so neither is given as a value.", "Part of Pu 6d lies far down, among the s bands, which pull its lower mark down to −12.7 eV, and can pull its centre too, which comes out at −5.17 eV, so neither is given as a value.", "Energies are from the valence-band top, and states are counted down to −12 eV, or −17 for Sc 3d, Pu 6d and S 3p. A shell may have gaps between its marks, so its centre is a mean and needn't be a level. Weight in a distant band can pull a mark far out, and the centre too.", "The remaining notes are on the crystal's structure and ground state.", "The ground state's moments on plutonium are the spins alone, without the orbital moments that spin–orbit coupling brings. The real moments on plutonium, and their order, may be quite different, or they may vanish.", "In its magnetic order, a distortion shifts atoms by up to 0.01 Å, which is averaged out in the structure that is given.", "The ground state's band edges weren't searched for again with spin–orbit coupling, so its gap with that may be too wide."]}, "run_times": {"this_property": ["Our DFT code, r²SCAN single point with density of states (48 atoms, 48 k-points, 196-point k-mesh for the density of states, spin-polarised): 11 min on 32 vCPUs (Intel Xeon)."]}}